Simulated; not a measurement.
{"formula": "CoCl2", "space_group": "R-3m", "property": "the electronic and static permittivities, Born charges and optical vibrations at Γ", "method": {"name": "the dielectric response, starting from the crystal as relaxed in PBE0", "program": "our DFT code", "run_in": "PBE0", "as_run": ["Our DFT code calculated the response to a field and the vibrations at Γ by perturbation theory in PBE0, for the relaxed crystal, in its magnetic order. The force constants come from a coarser k-mesh than usual, on which soft polar vibrations come out too soft."], "by_quantity": ["birefringence: PBE0, of the electrons alone, at long wavelengths; in size", "refractive index: PBE0, of the electrons alone, at long wavelengths"], "in_general": "Perturbation theory gives the electronic permittivity and, except in most magnets, the Born charges. Where it can't take the ground state's functional, another stands in. Harmonic vibrations give the ions' part. Against measurements, r²SCAN's electronic permittivity was typically 5% off (HSE06's 2%), at worst 31% high or 66% low, and the top frequency 3%. Across 120 crystals, r²SCAN's static permittivity was typically 4% off below 20, and 21% above. Our DFT code gives the electrons' response and force constants. A repeat uses VASP. Our own scripts take slopes where runs give only forces or Berry phases, impose symmetry and sum rules, find the modes, and apply Gonze and Lee's formulas."}, "notes": ["Our DFT code calculated the response to a field and the vibrations at Γ by perturbation theory in PBE0, for the relaxed crystal, in its magnetic order. The force constants come from a coarser k-mesh than usual, on which soft polar vibrations come out too soft."], "values": {"electronic_permittivity": 2.95, "static_permittivity": 4.8, "refractive_index": 1.718, "birefringence": 0.27, "lowest_optical_vibration_at_Γ_in_cm⁻¹": 157, "highest_vibration_at_Γ_without_the_longitudinal_shift_in_cm⁻¹": 254, "highest_vibration_at_Γ_with_the_longitudinal_shift_in_cm⁻¹": 284}, "structure": {"cell": {"a": 3.581, "c": 19.801}, "sites": [["Co", "3a", 0, 0, 0], ["Cl", "6c", 0, 0, 0.2668]], "relaxed_in": "PBE0", "starting_structure": "a measured one from the Crystallography Open Database"}, "notes_on_the_results": {"notes": ["Electronic permittivity ε∞, with the ions held: 3.25 in the plane of a and b and 2.35 along c, with a mean of 2.95. Well below the gap and above the vibrations, the mean gives a refractive index of 1.718, and the birefringence is 0.270, with the lower index for a field along c.", "Born charges in e, as means over directions: Co +1.94 (principal values +1.09, +2.36 and +2.36), Cl −0.97 (principal values −1.18, −1.18 and −0.54).", "Static permittivity, with the ions free and the cell held: 5.85 in the plane of a and b and 2.73 along c, with a mean of 4.81. Of the 1.86 that the ions add to the mean, 1.74 comes from the vibration at 212 cm⁻¹ (kinetic energy 55% Co and 45% Cl). The polar vibrations' mean frequency, weighted by what each adds and taken over inverse squares, is 214 cm⁻¹.", "Optical vibrations at Γ, without the longitudinal shift, in cm⁻¹: 157 (×2), 212* (×2), 242, 254*. Those marked * are infrared-active. The lowest one's kinetic energy is 100% Cl, and the highest one's 55% Co and 45% Cl. With the field that a long polar wave brings, the highest frequency in any direction is 284 cm⁻¹."]}, "run_times": {"this_calculation": ["Our DFT code, PBE0 DFPT Γ-point phonons with their ground state (6 atoms, 64 k-points, spin-polarised): 22 min on 32 vCPUs (AMD EPYC).", "Our DFT code, PBE0 single point (6 atoms, 49 k-points, spin-polarised): 31 s on 16 vCPUs (Intel Xeon).", "Our DFT code, PBE0 DFPT permittivity and Born charges with their ground state (6 atoms, 49 k-points, spin-polarised): 3.1 min on 32 vCPUs (Intel Xeon).", "Together these used 13 vCPU-hours."]}}